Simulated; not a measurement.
{"formula": "Si", "space_group": "Fd-3m", "property": "core-level binding energy in X-ray photoemission", "of": {"line": "Si 2p3/2"}, "method": {"name": "HSE06 without the valence electrons' spin–orbit coupling, with a core electron taken out of one atom in a supercell of 32 atoms, and the valence electrons relaxed (ΔSCF)", "program": "dft", "known_error": "In our tests without moments, this calculation in HSE06 missed 25 measured lines of B to Ti by 0.45 eV on average, mostly on the low side."}, "notes": ["The hole leaves the supercell charged. The DFT code adds 0.21 eV for its periodic images, with the electrons' permittivity of 11.7 that it gives in r²SCAN.", "Counted from the valence band's top, an energy tells as much of that top as of the atom's charge, and a spectrum that is counted from the Fermi level would lie higher.", "The energies are the calculation's own, with no measured line to set their scale. In the supercell, the DFT code's search for a lower state of the electrons was off. Satellites, vibrations and surfaces are left out."], "values": {"binding_energy_from_the_valence_band_top_eV": 98.82, "counted_from": "the valence band's top"}, "structure": {"origin_choice": 2, "cell": {"a": 5.444}, "sites": [["Si", "8a", 0.125, 0.125, 0.125]], "relaxed_in": "r²SCAN", "starting_structure": "a measured one from the Crystallography Open Database"}, "ground_state": {"method": "r²SCAN", "program": "dft", "energy_above_hull_meV_per_atom": 0, "magnetic_order": "none"}, "notes_on_the_results": {"notes": ["The same calculation in plain r²SCAN gives 100.70 eV. Part of that difference is the core's own, and alike in all of the element's crystals.", "The remaining notes are on the crystal's structure and ground state.", "At its size, the gap in r²SCAN is typically 20 to 40% too narrow, by our tests, and can be under half the real one."]}, "run_times": {"this_property": ["HSE06 single point (2 atoms, 432 k-points): 6 s on 16 vCPUs (AMD EPYC).", "r²SCAN DFPT permittivity and Born charges with their ground state (2 atoms, 9×9×9 k-mesh, 9×9×9 k-mesh for the density and further k-points of its own for the field's response): 3 s on 4 vCPUs (AMD EPYC).", "pydefect, image-charge correction: 3 s on 4 vCPUs (Intel Xeon).", "HSE06 ΔSCF core-level binding energy from a ground state and a spin-polarised core-hole run (32 atoms, 3×3×3 k-mesh): 2.9 min on 16 vCPUs (AMD EPYC).", "r²SCAN single point (2 atoms, 432 k-points): 2 s on 4 vCPUs (AMD EPYC).", "r²SCAN ΔSCF core-level binding energy from a ground state and a spin-polarised core-hole run (32 atoms, 3×3×3 k-mesh): 19 s on 16 vCPUs (AMD EPYC).", "Together these used 53 vCPU-minutes."]}}